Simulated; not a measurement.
{"formula": "BaRhF6", "space_group": "Fm-3m", "property": "band gap and magnetic moments under pressure", "method": {"name": "r²SCAN, from cells of slightly less and more volume with the shape and atoms relaxed, at 0 K", "program": "dft", "known_error": "In our tests of r²SCAN on nine mostly stiff crystals without moments, the gap's dE/d ln V was on average 1.0 eV from the measured one and its dE/dP 7 meV per GPa, though a soft crystal's error per GPa can be many times that, and those tests say nothing of a magnet's slopes."}, "notes": ["The remaining notes are on the crystal's structure and ground state.", "r²SCAN can choose the wrong magnetic order, or give one to a crystal that really has none."], "caution": "Some of these results are doubtful; see the notes after them.", "structure": {"cell": {"a": 8.98}, "sites": [["Ba", "4a", 0, 0, 0], ["Rh", "4b", 0.5, 0.5, 0.5], ["F", "24e", 0.2869, 0, 0]], "relaxed_in": "r²SCAN", "starting_structure": "a calculated one from the Alexandria database"}, "values": {"gap_slope_with_pressure_meV_per_GPa": -8.3, "gap_slope_with_log_volume_eV": 0.36, "least_direct_gap_slope_with_log_volume_eV": 0.36, "log_moment_slope_with_log_volume": 0.05, "hydrostatic_bulk_modulus_GPa": 43.1}, "ground_state": {"method": "r²SCAN", "program": "dft", "energy_above_hull_meV_per_atom": 95, "band_gap_eV": 0.54, "magnetic_order": "antiferromagnetic", "kind_of_order_is_decided_in_this_method": false}, "notes_on_the_results": {"notes": ["With 2% less and more volume (steps of 0.02 in ln V), and the shape and atoms relaxed, in the same magnetic order, the pressure changes by +0.91 and −0.81 GPa, which is a bulk modulus of 43.1 GPa.", "The r²SCAN gap changes by −7 meV when squeezed and by +7 meV when stretched, so dE/d ln V is 0.36 eV and dE/dP is −8.3 meV per GPa.", "The gap stays direct, so the least direct gap has nearly the same slope.", "The integral of the spin density's size, which is 0.14 μB per atom, changes by −0.10% when squeezed and by +0.10% when stretched, so d ln m/d ln V is 0.05.", "Its elastic constants didn't settle whether the structure is mechanically stable, and these results are for it with its symmetry kept.", "A slope of under 1 eV in the volume is within the method's error, so even its sign is unsure.", "The remaining notes are on the crystal's structure and ground state.", "The crystal lies 95 meV per atom above another structure of this formula, one built by analogy with a form of BaIrF₆, in space group R-3.", "Another structure of this formula, one from the Materials Project in space group R-3m, lies 90 meV per atom below the crystal.", "The magnetic order is undecided, since the lowest states are too close to rank with confidence.", "The gap depends on the order: in r²SCAN and on the same k-points, another state, with a net moment of 1.0 μB per formula unit, has a gap that is 0.09 eV narrower.", "A distortion to a lower symmetry strains the crystal by up to 0.3% and shifts atoms by up to 0.04 Å, which is averaged out in the structure that is given.", "Without a U, the gap in r²SCAN of a compound with moments on an open d shell can be several times too narrow.", "The ground state leaves out spin–orbit coupling, which is strong on Rh, and can change or remove the moments, and with them the order and any gap."]}, "run_times": {"this_property": ["r²SCAN relaxation in a fixed cell, 6 runs (16 atoms, 108 k-points, spin-polarised): from 18 s (1 step) to 35 s (5 steps) on 16 vCPUs (Intel Xeon), summing to 2.8 min.", "r²SCAN single point with band energies, 3 runs (16 atoms, 108 k-points, bands at 40 k-points, spin-polarised): 23 to 33 s each on 16 vCPUs (Intel Xeon), summing to 86 s.", "Together these used 67 vCPU-minutes."]}}